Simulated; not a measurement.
{"formula": "Rh2Zn4GeSi", "space_group": "P-6m2", "property": "electric field gradients and quadrupole couplings", "method": {"name": "r²SCAN", "program": "dft", "known_error": "In our tests on 74 crystals, 83 quadrupole couplings of various elements lay typically 10% from the measured ones, and within 25% four times in five, though small ones can be far off."}, "notes": ["The gradients are for atoms at rest. Vzz is the tensor's principal value of largest size. A coupling is the size of eQVzz/h, for the isotope's tabulated quadrupole moment Q (Stone, IAEA, INDC(NDS)-0833, 2021). A site's number counts its element's sites in the structure's order."], "caution": "Some of these results are doubtful; see the notes after them.", "values": {"sites": {"Rh1": {"Vzz_1e21_V_per_m2": -2.53, "asymmetry": 0.0}, "Rh2": {"Vzz_1e21_V_per_m2": -1.86, "asymmetry": 0.0}, "Zn1": {"Vzz_1e21_V_per_m2": -1.9, "asymmetry": 0.0, "Vzz_axis": "along c (along its bonds to Rh and Zn)", "isotope": "67Zn", "quadrupole_coupling_size_MHz": 5.6, "highest_NQR_line_MHz": 1.68}, "Zn2": {"Vzz_1e21_V_per_m2": -2.24, "asymmetry": 0.0, "Vzz_axis": "along c (towards a neighbouring Rh)", "isotope": "67Zn", "quadrupole_coupling_size_MHz": 6.62, "highest_NQR_line_MHz": 1.99}, "Ge": {"Vzz_1e21_V_per_m2": 19.9, "asymmetry": 0.0, "isotope": "73Ge", "quadrupole_coupling_size_MHz": 94.4, "highest_NQR_line_MHz": 15.7}, "Si": {"Vzz_1e21_V_per_m2": 7.57, "asymmetry": 0.0}}}, "structure": {"cell": {"a": 4.081, "c": 8.205}, "sites": [["Rh", "1a", 0, 0, 0], ["Rh", "1d", "1/3", "2/3", 0.5], ["Zn", "2g", 0, 0, 0.3258], ["Zn", "2h", "1/3", "2/3", 0.1802], ["Ge", "1e", "2/3", "1/3", 0], ["Si", "1f", "2/3", "1/3", 0.5]], "relaxed_in": "r²SCAN", "starting_structure": "a calculated one from the Open Quantum Materials Database"}, "ground_state": {"method": "r²SCAN", "program": "dft", "energy_above_hull_meV_per_atom": 40, "magnetic_order": "none"}, "notes_on_the_results": {"notes": ["At Rh1, Rh2, Ge and Si, a coarser mesh of k-points may change the gradient by up to a quarter, or by 0.04 × 10²¹ V/m² where it is small."]}, "run_times": {"this_property": ["r²SCAN single point with electric field gradients (8 atoms, 4,000 k-points): 23 s on 16 vCPUs (AMD EPYC).", "r²SCAN single point with electric field gradients (8 atoms, 2,048 k-points): 45 s on 4 vCPUs (AMD EPYC).", "Together these used 9.1 vCPU-minutes."]}}